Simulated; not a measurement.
{"formula": "CrTi2Se4", "space_group": "C2/m", "property": "electric field gradients and quadrupole couplings", "method": {"name": "r²SCAN", "program": "dft", "known_error": "In our tests on 74 crystals, none a known magnet or with a U, 83 quadrupole couplings lay typically 10% from the measured ones, but small ones can be far off, and in four salts with nearly degenerate d orbitals Fe's Mössbauer splittings were mostly 1.6 to 3 times too large."}, "notes": ["The gradients are for atoms at rest. Vzz is the tensor's principal value of largest size. A coupling is the size of eQVzz/h, for the isotope's tabulated quadrupole moment Q (Stone, IAEA, INDC(NDS)-0833, 2021). A site's number counts its element's sites in the structure's order.", "The gradients are those of the magnetic state, whose order, uneven filling of the orbitals or slight distortion can give a site a gradient or an asymmetry that the structure's symmetry forbids. Where it makes a site's atoms differ, the largest is given. An NQR line leaves out the hyperfine field of that order, which would split it.", "The remaining notes are on the crystal's structure and ground state.", "Without a U, r²SCAN can turn an insulating sulfide or selenide with moments into a metal, as r²SCAN did GaV₄S₈ in our tests, though most such metals had no gap in HSE06 either.", "r²SCAN can give a metal moments that are too large, or that the real one lacks, and can choose the wrong order."], "caution": "Some of these results are doubtful; see the notes after them.", "values": {"sites": {"Cr": {"Vzz_1e21_V_per_m2": -2.59, "asymmetry": 0.35, "isotope": "53Cr", "quadrupole_coupling_size_MHz": 9.4, "highest_NQR_line_MHz": 4.8}, "Ti": {"Vzz_1e21_V_per_m2": 1.72, "asymmetry": 0.39, "Vzz_axis": "along b", "isotope": "49Ti", "quadrupole_coupling_size_MHz": 10.3, "highest_NQR_line_MHz": 2.16}, "Se1": {"Vzz_1e21_V_per_m2": 6.23, "asymmetry": 0.39}, "Se2": {"Vzz_1e21_V_per_m2": -7.09, "asymmetry": 0.03}}}, "structure": {"cell": {"a": 13.482, "b": 3.613, "c": 6.483, "beta": 115.59}, "sites": [["Cr", "2a", 0, 0, 0], ["Ti", "4i", 0.259, 0, 0.2977], ["Se", "4i", 0.1144, 0, 0.4526], ["Se", "4i", 0.3643, 0, 0.0195]], "relaxed_in": "r²SCAN", "starting_structure": "a calculated one from the Materials Project"}, "ground_state": {"method": "r²SCAN", "program": "dft", "energy_above_hull_meV_per_atom": 0, "magnetic_order": "ferromagnetic"}, "notes_on_the_results": {"notes": ["At Cr, Se1 and Se2, a coarser mesh of k-points may change the gradient by up to a quarter, or by 0.04 × 10²¹ V/m² where it is small."]}, "run_times": {"this_property": ["r²SCAN single point with electric field gradients, 2 runs (7 atoms, spin-polarised): 68 s (1,470 k-points) and 95 s (3,000 k-points) on 16 vCPUs (AMD EPYC)."]}}